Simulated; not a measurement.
{"formula": "Co", "space_group": "Im-3m", "property": "magnetic ground state among collinear orders", "method": {"name": "r²SCAN", "program": "dft", "known_error": "On metals of V to Ni other than oxides and halides in our tests, it told rightly whether a magnet has a net moment or is an antiferromagnet in 82 of 96, made strong magnets' net moments 14% too large on average, and gave moments to 13 of 22 that have no magnetic order. Its competing phases and elements may have used any of our builds. Put on one zero, their energies agreed within 0.13 meV per atom in nine of ten, but about one magnetic run in fifty ended in another state."}, "notes": ["The moments are spins alone, and a site's is that within a sphere whose radius is about 0.4 of its atom's shortest bond.", "Moments that are too large can reverse the polarisation's sign, as they do in iron.", "In our tests r²SCAN made most magnetic metals' net moments too large, a few by over half. A weak moment can be several times too large, and even a large one may not be real."], "caution": "Some of these results are doubtful; see the notes after them.", "structure": {"cell": {"a": 2.799}, "sites": [["Co", "2a", 0, 0, 0]], "relaxed_in": "r²SCAN", "starting_structure": "a calculated one from the Open Quantum Materials Database"}, "values": {"magnetic_order": "ferromagnetic", "kind_of_order_is_decided_in_this_method": true, "net_moment_μB_per_formula_unit": 1.92, "magnetisation_T": 2.04, "site_moments_μB": {"Co": 2.03}, "spin_polarisation_at_fermi_level_percent": -72, "list_of_orders": [{"order": "parallel spins", "energy_meV_per_magnetic_atom": 0}, {"order": "spins opposed in 1/4 of the Co–Co pairs at 2.43 Å and 1/3 at 2.80 Å", "energy_meV_per_magnetic_atom": 195}, {"order": "spins opposed in half of the Co–Co pairs at 2.43 Å and 1/3 at 2.80 Å", "energy_meV_per_magnetic_atom": 333}, {"order": "spins opposed in half of the Co–Co pairs at 2.43 Å and 2/3 at 2.80 Å", "energy_meV_per_magnetic_atom": 346}, {"order": "spins opposed in all of the Co–Co pairs at 2.43 Å and none at 2.80 Å (1.3 μB on Co)", "energy_meV_per_magnetic_atom": 642}]}, "measured": ["Measured on Co (Im-3m): ordered moment 1.7 μB (film, for Co).", "Measured on Co (bcc, Im-3m): saturation magnetisation 0.901 T (1.1 nm film on GaAs(001)).", "Measured: saturation moment per atom 1.41 μB (bcc)."], "ground_state": {"method": "r²SCAN", "program": "dft", "energy_above_hull_meV_per_atom": 0}, "notes_on_the_results": {"notes": ["By their coarse meshes of k-points, the list's energies can be several meV off.", "The polarisation is averaged over about 0.1 eV, and is negative since it favours the minority spin.", "The crystal's relaxation began in space group I4/mmm with 1 atom in the primitive cell, and ended within 0.03 Å of the higher symmetry of space group Im-3m.", "This is the lowest state found from seven collinear starts. The list's distances and energies, per Co, are from rougher runs with fewer k-points, on the structure relaxed from parallel spins. With the two compared states relaxed and with the full k-points, the best other state of short period (spins opposed in half of the pairs at 2.43 Å and 2/3 at 2.80 Å) lies 324 meV per Co higher. An order that turns over less often, as with two layers up and two down, or unevenly, as with one spin in four, lies closer to parallel spins, at +171 meV per Co with the full k-points, but isn't counted as the best other state. The list leaves out further states, from +366 up."]}}